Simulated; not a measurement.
{"formula": "KAu(SO4)2", "space_group": "C2/c", "property": "Seebeck coefficient against doping and temperature", "of": {"carriers": "holes"}, "method": {"name": "Boltzmann equation at a constant relaxation time, on HSE06's bands with spin–orbit coupling, as our own script fitted them to its levels and r²SCAN's", "program": "The DFT code and BoltzTraP2 26.3.1", "known_error": "In our only tests with gaps over 1 eV in r²SCAN, on three oxides and TiCoSb, whose gaps reach 2.2 eV, it fell short of all 14 measured coefficients, typically by a third. Our checks add no k-points between the lines that a note describes, so a value can occasionally be off by several times what they show, above all where many bands cross near an edge, as in a supercell."}, "notes": ["Each mass is that of one parabolic band with as many holes and the same conductivity or Seebeck coefficient.", "While one sign of carrier conducts, the coefficient depends on how the relaxation time changes with energy, and not on its length. The second set of values has scattering in proportion to the density of states, which in doped crystals missed measurements by more, nearly always falling short, and sometimes had the wrong sign.", "The highest power factor is sought among the dopings of 10¹⁷ to 10²¹ per cm³ that give the coefficient the carriers' own sign, and leave the Fermi level within 0.5 eV of the gap.", "Doping only moves the Fermi level in the static crystal's bands, which is crude at 10²¹ per cm³. Phonon drag and polarons are left out, and whether the crystal can be so doped or so heated isn't calculated.", "The remaining notes are on the crystal's structure and ground state.", "In our tests on compounds of Rh, Ir, Pd, Pt or Au with oxygen or a halogen, the gap in r²SCAN was typically 30 to 50% narrower than HSE06's, which may itself be too wide."], "caution": "Some of these results are doubtful; see the notes after them.", "values": {"net_doping_per_cm3": [1e+18, 1e+19, 1e+20, 1e+21], "seebeck_coefficient_microvolt_per_K": {"300 K": [727, 529, 331, 139], "600 K": [768, 570, 371, 167], "900 K": [784, 585, 386, 183]}, "seebeck_coefficient_with_scattering_by_density_of_states_microvolt_per_K": {"300 K": [698, 500, 304, 134], "600 K": [770, 572, 374, 177], "900 K": [789, 590, 392, 189]}, "seebeck_coefficient_by_axis_microvolt_per_K": {"best conducting": {"300 K": [741, 543, 345, 152], "600 K": [776, 577, 378, 173], "900 K": [787, 589, 390, 184]}, "second": {"300 K": [678, 480, 281, 80], "600 K": [730, 531, 332, 133], "900 K": [767, 568, 370, 174]}, "third": {"300 K": [715, 516, 318, 115], "600 K": [750, 551, 352, 148], "900 K": [769, 571, 372, 168]}}, "conductivity_over_relaxation_time_1e18_per_ohm_m_s": {"300 K": [0.0051, 0.051, 0.51, 4.6], "600 K": [0.0039, 0.039, 0.39, 3.6], "900 K": [0.0031, 0.03, 0.3, 2.8]}, "conductivity_over_relaxation_time_by_axis_1e18_per_ohm_m_s": {"best conducting": {"300 K": [0.011, 0.11, 1.1, 11], "600 K": [0.0096, 0.096, 0.95, 9.0], "900 K": [0.0077, 0.077, 0.76, 7.0]}, "second": {"300 K": [0.0032, 0.031, 0.3, 2.1], "600 K": [0.0016, 0.016, 0.16, 1.3], "900 K": [0.0011, 0.011, 0.11, 0.94]}, "third": {"300 K": [0.00077, 0.0077, 0.076, 0.66], "600 K": [0.00052, 0.0052, 0.051, 0.44], "900 K": [0.00037, 0.0037, 0.037, 0.32]}}, "fermi_level_below_the_valence_band_top_eV": {"300 K": [-0.16, -0.1, -0.04, 0.03], "600 K": [-0.37, -0.25, -0.13, 0.0], "900 K": [-0.59, -0.42, -0.24, -0.04]}, "conductivity_mass_in_electron_masses": {"300 K": [5.5, 5.5, 5.6, 6.2], "600 K": [7.2, 7.2, 7.3, 7.9], "900 K": [9.2, 9.2, 9.3, 10]}, "seebeck_mass_in_electron_masses": {"300 K": [6.1, 6.1, 6.1, 5.5], "600 K": [4.2, 4.2, 4.1, 3.6], "900 K": [3.2, 3.2, 3.1, 2.7]}, "highest_power_factor_over_relaxation_time_1e10_W_per_m_K2_s": {"300 K": 9.4, "600 K": 10, "900 K": 9.3}, "doping_at_that_power_factor_per_cm3": {"300 K": 6e+20, "600 K": 7e+20, "900 K": 8e+20}, "seebeck_coefficient_at_that_power_factor_microvolt_per_K": {"300 K": 177, "600 K": 195, "900 K": 200}, "gap_of_these_bands_eV": 3.24}, "structure": {"cell": {"a": 11.157, "b": 7.267, "c": 9.462, "beta": 118.41}, "sites": [["K", "4e", 0, 0.4759, 0.25], ["Au", "4a", 0, 0, 0], ["S", "8f", 0.199, 0.0174, 0.861], ["O", "8f", 0.1142, 0.112, 0.2171], ["O", "8f", 0.1479, 0.2017, 0.8207], ["O", "8f", 0.1581, 0.4881, 0.5844], ["O", "8f", 0.1731, 0.064, 0.495]], "relaxed_in": "r²SCAN", "starting_structure": "a measured one from the Crystallography Open Database"}, "ground_state": {"method": "r²SCAN", "program": "dft", "energy_above_hull_meV_per_atom": 0, "magnetic_order": "none"}, "notes_on_the_results": {"notes": ["The holes are so heavy that they may hop rather than move in bands, which the calculation assumes.", "The bands are r²SCAN's, corrected by a fit to HSE06's own levels at 36 k-points. Near the edges the fit misses a point that is left out of it by about 3 meV, on average.", "The bands have a gap of 3.24 eV, against a gap of 1.97 eV in r²SCAN with spin–orbit coupling.", "Within 0.3 eV of their top, the valence bands have maxima at the zone-boundary point k = (1, 0, 0) (one valley). Here k is in the reciprocal axes of the conventional cell. Valleys with a barrier of under 15 meV between them count as one. Where two bands cross, the interpolation can make the crossing look like a valley.", "The sums count the calculated bands' states within 1.2 eV of the band edges, with BoltzTraP2's limit on the Fermi function's argument (fd._FD_XMAX) set to 60. For the second set, our script finds the mean squared velocity at each energy in bins of 0.005 meV, on up to eight randomly shifted k-meshes.", "BoltzTraP2 interpolated the bands from 1,106 k-points that symmetry leaves distinct, and misses further points near the edges by about 1 meV. The crystal's lattice planes lie up to 8.3 Å apart, so each k-point near a band edge was put on a line of 16 across the zone, at right angles to those planes. As a check, the sums were repeated with lines of half as many, and with a Fourier series that is smoother from one line to the next, each time with other random shifts. That changes the given tables of Seebeck coefficients and conductivities by 2% or less, with a coefficient's size taken as at least 86 μV/K and at most 500.", "The values without an axis are for grains of all orientations side by side. In so low a symmetry the axes are the conductivity's principal ones, which are found anew at each doping and temperature. It can conduct under 5% as well along the third as it does at best, so the coefficient there is of little use."]}, "run_times": {"this_property": ["r²SCAN+SOC single point with band energies, 5 runs (24 atoms, 36 k-points): from 31 s (bands at 6 k-points) to 68 s (bands at 66 k-points) on 16 vCPUs, summing to 4.1 min.", "Gaussian-process model of a hybrid's correction to the bands, 3 runs: 1 to 2 s each on 4 vCPUs (AMD EPYC), summing to 4 s.", "HSE06+SOC single point with band energies, 4 runs (24 atoms, 15 k-points, light settings): from 98 s (bands at 6 k-points) to 2.3 min (bands at 9 k-points) on 32 vCPUs (Intel Xeon), summing to 7.6 min.", "r²SCAN+SOC single point with band energies, 11 runs (24 atoms, 36 k-points): from 63 s to 2.9 min (both of those: bands at 83 k-points) on 16 vCPUs (Intel Xeon), summing to 23 min.", "BoltzTraP2, band interpolation and Boltzmann transport, 3 runs (24 atoms, 14 bands): from 35 s (562 irreducible k-points) to 41 s (1,106 irreducible k-points) on 4 vCPUs (Intel Xeon), summing to 1.9 min.", "BoltzTraP2, band interpolation and search for valleys (24 atoms, 14 bands, 201 irreducible k-points): 3 s on 4 vCPUs (Intel Xeon).", "Together these used 11 vCPU-hours."]}}